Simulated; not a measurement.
{"formula": "Sr6N3H2I", "space_group": "P-3m1", "property": "orbital make-up of the electronic states", "method": {"name": "r²SCAN, with Löwdin's projections of the states", "program": "our DFT code", "known_error": "In our tests on 61 crystals, our DFT code and VASP agreed within 0.05 eV on a centre and 1 point on a share nine times in ten, but another choice of orbitals often changes a share by 10 to 60% of itself, and typically moves a centre by 0.1 eV, or by 0.3 for an early metal's d and 0.7 for a metal's p."}, "notes": ["Our DFT code projects the states on free atoms' orbitals, made orthogonal by Löwdin's method, and our own script averages over energy, so counts and shares are approximate.", "A shell's centre is the mean energy of the middle 80% of its filled states, over all its element's atoms, and its marks are the means around their 10% and 90% points. Its count includes its share of the bonds, so a formally empty shell has one too.", "What a shell has below the lowest energy that is counted, as in the 2s bands of N, O and F, is left out, so its count can be short.", "Energies are from the valence-band top, and states are counted down to −12 eV. A shell may have gaps between its marks, so its centre is a mean and needn't be a level. Weight in a distant band can pull a mark far out, and the centre too.", "The shares of the highest filled and the lowest empty state are means over any states that are degenerate with them. Those within 0.3 eV can differ, since a flatter band nearby can outweigh that state.", "The rest of the states lies in shells that aren't named, such as most elements' outer s, or in no orbital, as between the atoms. Most metals' empty p shells aren't projected on, so their neighbours' counts and shares take in part of that weight.", "The empty d shell of Sr is projected on for the shares, and not for the counts.", "The d shell of Sr is wide enough to take in part of the neighbours' states, so its weight in the filled states can be too high.", "These states are calculated without spin–orbit coupling, which would split I 5p.", "The remaining notes are on the crystal's structure and ground state.", "The gap in r²SCAN is typically 20 to 30% too narrow, by our tests."], "structure": {"cell": {"a": 3.886, "c": 20.344}, "sites": [["Sr", "2c", 0, 0, 0.2403], ["Sr", "2d", "1/3", "2/3", 0.0659], ["Sr", "2d", "1/3", "2/3", 0.6279], ["N", "1a", 0, 0, 0], ["N", "2d", "1/3", "2/3", 0.3063], ["H", "2d", "1/3", "2/3", 0.8469], ["I", "1b", 0, 0, 0.5]], "relaxed_in": "r²SCAN", "starting_structure": "a calculated one, made by putting other elements into a structure from the Materials Project or the Crystallography Open Database and relaxing it with the learned potential PET-OMat"}, "values": {"filled_shells": {"N 2p": {"electrons_per_atom": 4.8, "centre_eV": -0.3, "lower_mark_eV": -0.8, "upper_mark_eV": 0.0}, "H 1s": {"electrons_per_atom": 1.6, "centre_eV": -2.99, "lower_mark_eV": -3.5, "upper_mark_eV": -2.0}, "I 5p": {"electrons_per_atom": 5.7, "centre_eV": -3.14, "lower_mark_eV": -4.3, "upper_mark_eV": -1.6}}, "shares_within_0.3_eV_of_the_valence_band_top_percent": {"N 2p": 74, "Sr 4d": 20, "H 1s": 1, "the rest": 5}, "shares_within_0.3_eV_of_the_conduction_band_bottom_percent": {"Sr 4d": 78, "N 2p": 4, "the rest": 17}, "shares_of_the_highest_filled_state_percent": {"N 2p": 76, "Sr 4d": 20, "I 5p": 2, "the rest": 3}, "shares_of_the_lowest_empty_state_percent": {"Sr 4d": 75, "N 2p": 2, "the rest": 23}}, "ground_state": {"method": "r²SCAN", "program": "our DFT code", "energy_above_hull_meV_per_atom": 11, "magnetic_order": "none"}, "run_times": {"this_property": ["Our DFT code, r²SCAN single point with density of states, 2 runs (12 atoms, 192 k-points, 867-point k-mesh for the density of states): 8 to 22 s each on 16 vCPUs.", "Of these, the runs added for the analysis of the shells (methods run: r²SCAN) used 2.1 vCPU-minutes.", "Of these, the runs added for the analysis of the band edges (methods run: r²SCAN) used 5.9 vCPU-minutes.", "A calculation may also rest on runs that weren't added for it."]}}